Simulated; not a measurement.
{"formula": "Dy2OS2", "space_group": "Pnma", "property": "point defect", "of": {"defect": "interstitial S"}, "method": {"name": "HSE06 supercell at one k-point, with the atoms held where r²SCAN left them after a search in PBEsol, and corrected for its size", "program": "VASP 6.6.1, with our DFT code for the band gap and the permittivities, and pydefect 0.10.1 for the correction"}, "notes": ["Charges from +2 to −2 were calculated, in a supercell of 80 atoms whose images lie 10.1 Å apart. There, at one mean-value k-point, away from Γ, VASP relaxed 22 defect structures with PBEsol, and then, with r²SCAN, the best at each charge that the defect held. A relaxation stops, often at its first step in the second functional, once it is predicted to gain under 4 meV more in the first or 8 meV in the second, and that gain is counted. One that runs out of steps may have up to 50 meV left. The size correction (after Kumagai and Oba) uses a static permittivity of 15.3 to 18.1 by axis.", "Only its likeliest places were calculated, so a lower one may have been missed. Only the nearest neighbours are listed, so longer bonds may be left out.", "The remaining notes are on the crystal's structure and ground state.", "Dy is calculated as trivalent, with its 4f electrons held in the core, so their moment and levels are left out. Its PAW file is pslibrary's, regenerated with an added f projector that was set by agreement with VASP.", "The gap in r²SCAN is usually too narrow, but the 4f levels that are left out, above all Pr's and Tb's, can really lie inside a wide gap, and make the real one narrower still."], "caution": "Some of these results are doubtful; see the notes after them.", "values": {"host_band_gap_eV": 3.13, "stable_charges": [2, 0, -2], "transition_levels": [{"charges": "+2/0", "above_valence_band_eV": 0.41, "below_conduction_band_eV": 2.72}, {"charges": "0/-2", "above_valence_band_eV": 2.38, "below_conduction_band_eV": 0.75}]}, "structure": {"cell": {"a": 15.536, "b": 3.796, "c": 6.727}, "sites": [["Dy", "4c", 0.0408, 0.25, 0.2054], ["Dy", "4c", 0.1645, 0.25, 0.7557], ["O", "4c", 0.0307, 0.25, 0.8689], ["S", "4c", 0.3187, 0.25, 0.5454], ["S", "4c", 0.4004, 0.25, 0.0133]], "relaxed_in": "r²SCAN", "starting_structure": "a measured one from the Crystallography Open Database"}, "ground_state": {"method": "r²SCAN", "program": "our DFT code", "energy_above_hull_meV_per_atom": 12, "magnetic_order_without_4f_moments": "none"}, "notes_on_the_results": {"notes": ["VASP then ran HSE06 on six of the defect's structures and on the perfect cell, with the atoms held. Those are the states that were stable in r²SCAN or might become so, and the hybrid hasn't tested any other charge. The valence-band top is the perfect cell's highest level, moved by r²SCAN's step from its k-point to the true top, and the gap of 3.1 eV is HSE06's by our DFT code. The 4f electrons of Dy are held in the core, so any band edge, level or trapping that they would bring is left out.", "As the Fermi level rises through the gap, the defect's charge goes from +2 to 0, then −2. (+2/0) lies 0.41 eV above the valence-band top and 2.72 eV below the conduction-band bottom. It takes more than one electron at once (negative U), and there the charge +1 lies 0.37 eV higher. (0/−2) lies 2.38 eV above the valence-band top and 0.75 eV below the conduction-band bottom. It takes more than one electron at once (negative U), and there the charge −1 lies 0.36 eV higher.", "Counting from the valence-band top, the study from r²SCAN's energies, in the same gap, has (+2/0) at 0.39 eV; (0/−2) at 2.36 eV.", "At a charge of −2, it has 4 Dy at 2.65 to 2.70 Å and 5 S at 2.83 to 3.04 Å. At a charge of 0, it has 1 S at 2.12 Å, and one S atom has moved 0.8 Å away from it. At a charge of +2, it has 2 S at 2.10 Å.", "HSE06 often makes so wide a gap too narrow, by a few tenths of an eV or, in the widest, by over 2 eV, so levels may lie further from one edge or both than is given, and one just inside the true gap may be missed.", "Another form of this crystal is 3 meV per atom lower, so this one may be unstable to a distortion that this supercell can't hold."], "on_the_method": {"known_error": "This sort of defect wasn't checked systematically, but donors' levels deeper than 0.1 eV were 0.3 eV from measured ones on average, and anion vacancies' 0.5 eV."}}, "run_times": {"this_property": ["Our DFT code, r²SCAN single point (20 atoms, 24 k-points): 19 s on 4 vCPUs (Intel Xeon).", "Our DFT code, HSE06 single point (20 atoms, 24 k-points): 2.0 min on 16 vCPUs (AMD EPYC).", "Our DFT code, r²SCAN single point with band energies (20 atoms, 64 k-points, bands at 4 k-points): 28 s on 4 vCPUs (Intel Xeon).", "Our DFT code, r²SCAN DFPT Γ-point phonons, permittivity and Born charges with their ground state (20 atoms, 40 k-points, 384-point k-mesh for the field's response in a reduced basis): 12 min on 16 vCPUs (AMD EPYC).", "pydefect, finite-size charge corrections, 30 runs: 1 to 5 s each on 4 vCPUs, summing to 71 s.", "Its runs, timed or not, include those on the perfect crystal, and the semilocal search for the defect's structures."]}}